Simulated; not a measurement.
{"formula": "Ag2CdGeSe4", "space_group": "I-42m", "property": "point defect", "of": {"defect": "interstitial H"}, "method": {"name": "HSE06 supercell at one k-point, with the atoms held where r²SCAN+rVV10 left them after a search in PBEsol, and corrected for its size", "program": "VASP 6.6.1, with our DFT code for the band gap and the permittivities, and pydefect 0.10.1 for the correction", "known_error": "Hydrogen's levels were 0.09 eV from measured ones on average in eight semiconductors."}, "notes": ["Charges from +1 to −1 were calculated, in a supercell of 48 atoms whose images lie 11.1 Å apart. There, at one mean-value k-point, away from Γ, VASP relaxed eleven defect structures with PBEsol, and then, with r²SCAN+rVV10, the best at each charge that the defect held. A relaxation stops, often at its first step in the second functional, once it is predicted to gain under 4 meV more in the first or 8 meV in the second, and that gain is counted. One that runs out of steps may have up to 50 meV left. The size correction (after Kumagai and Oba) uses a static permittivity of 10.2 to 11.7 by axis, from our DFT code's perturbation theory with r²SCAN. That functional gives this crystal a direct gap of only 0.32 eV, so the permittivity is a rough one, from a coarse k-mesh that avoids the points of high symmetry.", "Only its likeliest places were calculated, so a lower one may have been missed. Only the nearest neighbours are listed, so longer bonds may be left out.", "A shallow level's depth isn't the hybrid's own, since the model takes its mass and permittivity from the study in r²SCAN.", "The remaining notes are on the crystal's structure and ground state.", "r²SCAN+rVV10 puts Cu's and Ag's filled d levels too high, so such a compound's gap is typically 0.6 to 1.1 eV too narrow, and can close."], "structure": {"cell": {"a": 5.856, "c": 12.126}, "sites": [["Ag", "4d", 0, 0.5, 0.25], ["Cd", "2a", 0, 0, 0], ["Ge", "2b", 0, 0, 0.5], ["Se", "8i", 0.2286, 0.2286, 0.3812]], "relaxed_in": "r²SCAN+rVV10", "starting_structure": "a calculated one, made by putting other elements into a structure from the Materials Project or the Crystallography Open Database and relaxing it with the learned potential PET-OMat"}, "values": {"host_band_gap_eV": 0.88, "stable_charges": [1, 0], "transition_levels": [{"charges": "+1/0", "above_valence_band_eV": 0.86, "below_conduction_band_eV": 0.01, "kind": "shallow donor"}]}, "ground_state": {"method": "r²SCAN+rVV10", "program": "our DFT code", "energy_above_hull_meV_per_atom": 21, "magnetic_order": "none"}, "notes_on_the_results": {"notes": ["VASP then ran HSE06 on three of the defect's structures and on the perfect cell, with the atoms held. Those are the states that were stable in r²SCAN or might become so, and the hybrid hasn't tested any other charge. The valence-band top is the perfect cell's highest level, moved by r²SCAN's step from its k-point to the true top, and the gap of 0.9 eV is HSE06's by our DFT code.", "As the Fermi level rises through the gap, the defect's charge goes from +1 to 0. (+1/0) is shallow: no deeper state of its electron was found, and a hydrogen-like model with a calculated band mass of 0.093 free-electron masses binds it by roughly 0.01 eV. No negative state was found to be stable in the gap (though the crossing (+1/−1) lies only 0.21 eV inside the conduction band).", "Counting from the valence-band top, the study from r²SCAN+rVV10's energies, in the same gap, has (+1/0) shallow, about 0.01 eV from the conduction-band bottom by a hydrogen-like model.", "At a charge of +1, it has 1 Se at 1.51 Å, and one Ag atom has moved 0.8 Å away from it."]}, "run_times": {"this_property": ["Our DFT code, r²SCAN single point, 2 runs (8 atoms): 10 s (75 k-points) and 18 s (200 k-points) on 4 vCPUs (AMD EPYC).", "Our DFT code, r²SCAN single point with band energies, 3 runs (8 atoms): from 12 s (147 k-points, bands at 3 k-points) to 26 s (147 k-points, bands at 70 k-points) on 4 vCPUs (AMD EPYC), summing to 50 s.", "Our DFT code, HSE06 single point with band energies (8 atoms, 75 k-points, bands at 1 k-point): 52 s on 16 vCPUs (AMD EPYC).", "Our DFT code, HSE06 single point (8 atoms, 75 k-points): 32 s on 16 vCPUs (AMD EPYC).", "Our DFT code, r²SCAN DFPT permittivity and Born charges with their ground state (8 atoms, 75 k-points): 15 min on 4 vCPUs (AMD EPYC).", "Our DFT code, r²SCAN DFPT Γ-point phonons with their ground state (8 atoms, 75 k-points): 15 min on 16 vCPUs (AMD EPYC).", "pydefect, finite-size charge corrections, 17 runs: 2 to 3 s each on 4 vCPUs (AMD EPYC), summing to 43 s.", "Its runs, timed or not, include those on the perfect crystal, and the semilocal search for the defect's structures."]}}